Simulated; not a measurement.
{"formula": "CoRhGa2", "space_group": "P4/mmm", "property": "magnetic ground state among collinear orders", "method": {"name": "r²SCAN", "program": "dft", "known_error": "On metals of V to Ni other than oxides and halides in our tests, it told rightly whether a magnet has a net moment or is an antiferromagnet in 82 of 96, made strong magnets' net moments 14% too large on average, and gave moments to 13 of 22 that have no magnetic order. Its competing phases and elements may have used any of our builds. Put on one zero, their energies agreed within 0.13 meV per atom in nine of ten, but about one magnetic run in fifty ended in another state."}, "notes": ["The moments are spins alone, and a site's is that within a sphere whose radius is about 0.4 of its atom's shortest bond.", "r²SCAN puts the magnetic metals Cr, Fe and Co too low in energy beside many of their compounds, so one that has been made can seem unstable, most of all where that element is among its competing phases.", "Plain r²SCAN's moments in the antiferromagnetic metals that we tested were about right where the measured ones are large, but 1 to 2 μB too high where those are about 2 μB or less. Plain r²SCAN also gives moments, small or large, to many metals that have no magnetic order."], "caution": "Some of these results are doubtful; see the notes after them.", "values": {"magnetic_order": "antiferromagnetic", "kind_of_order_is_decided_in_this_method": true, "net_moment_μB_per_formula_unit": 0.0, "site_moments_μB": {"Co": [0.98, -0.98], "Rh": [0.04, -0.04]}, "list_of_orders": [{"order": "parallel spins", "energy_meV_per_magnetic_atom": 0}, {"order": "the ground state's order (spins opposed in half of the Co–Co pairs at 2.94 Å, all at 4.16 Å and none at 5.83 Å)", "energy_meV_per_magnetic_atom": 2.3}, {"order": "spins opposed in none of the Co–Co pairs at 2.94 Å, none at 4.16 Å and all at 5.83 Å (0.8 μB on Co)", "energy_meV_per_magnetic_atom": 4.3}, {"order": "spins opposed in half of the Co–Co pairs at 2.94 Å, all at 4.16 Å and half at 5.83 Å", "energy_meV_per_magnetic_atom": 12.3}, {"order": "spins opposed in all of the Co–Co pairs at 2.94 Å, none at 4.16 Å and none at 5.83 Å", "energy_meV_per_magnetic_atom": 54}]}, "structure": {"cell": {"a": 2.926, "c": 5.914}, "sites": [["Co", "1a", 0, 0, 0], ["Rh", "1b", 0, 0, 0.5], ["Ga", "2h", 0.5, 0.5, 0.2363]], "relaxed_in": "r²SCAN", "starting_structure": "a calculated one from the Alexandria database"}, "ground_state": {"method": "r²SCAN", "program": "dft", "energy_above_hull_meV_per_atom": 7}, "notes_on_the_results": {"notes": ["By their coarse meshes of k-points, the list's energies can be several meV off.", "Learned potentials relaxed some other structures of this formula and put them higher, and DFT didn't calculate them, so one may still be lower.", "Spins are opposed in half of the Co–Co pairs at 2.93 Å and in all at 4.14 Å. The spins form alternating (100) layers, 2.9 Å apart.", "This is the lowest state found from nine collinear starts. The list's distances and energies, per Co, are from rougher runs with fewer k-points, on the structure relaxed from parallel spins. With the two compared states relaxed and with the full k-points, this state lies 6.6 meV per Co below parallel spins. The list leaves out further states, from +25 up.", "In its magnetic order, a distortion strains the crystal by up to 0.5%, which is averaged out in the structure that is given."]}}